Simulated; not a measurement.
{"formula": "MgMnSc2O6", "space_group": "R-3", "property": "Bader charges", "method": {"name": "r²SCAN+U (U = 1.7 eV on Mn), with Bader's analysis of the density", "program": "our DFT code", "known_error": "In our tests on over 100 crystals, our DFT code's and VASP's mean charges of an element differed by 0.01 e in the median, and by about 0.3 e at most, in perchlorates, where our DFT code's match a calculation with all the electrons."}, "notes": ["A Bader charge is not an oxidation state: in a salt it's usually smaller, and in an alloy it also counts how the atoms share the space.", "Our own script averages the atoms' charges, and gives any maximum of the density on a bond between two like atoms of a non-metal or metalloid to those atoms.", "The remaining notes are on the crystal's structure and ground state.", "In our tests on oxides, the gap in r²SCAN with a U missed measured ones by 0.5 eV on average, and was about as often too wide as too narrow.", "r²SCAN+U can choose the wrong magnetic order, or give one to a crystal that really has none."], "values": {"mean_charges_e": {"Mg": 1.76, "Mn": 2.03, "Sc": 2.09, "O": -1.33}, "mean_basin_volumes_Å3": {"Mg": 4.5, "Mn": 6.5, "Sc": 8.9, "O": 12.8}}, "structure": {"cell": {"a": 5.269, "c": 13.18}, "sites": [["Mg", "3a", 0, 0, 0], ["Mn", "3b", 0, 0, 0.5], ["Sc", "6c", 0, 0, 0.2855], ["O", "18f", 0.0295, 0.2997, 0.5878]], "relaxed_in": "r²SCAN+U (U = 1.7 eV on Mn)", "starting_structure": "a calculated one from the Alexandria database"}, "ground_state": {"method": "r²SCAN+U", "program": "our DFT code", "energy_above_hull_meV_per_atom": 92, "magnetic_order": "ferromagnetic"}, "run_times": {"this_property": ["Our DFT code, r²SCAN+U single point with Bader charges (10 atoms, 8×8×8 k-mesh, spin-polarised): 19 s on 16 vCPUs (AMD EPYC)."]}}